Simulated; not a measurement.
{"formula": "Sr2IrPt3Si4", "space_group": "P-4m2", "property": "plasma frequency and Fermi velocity", "method": {"name": "r²SCAN", "program": "The DFT code and BoltzTraP2 26.3.1", "known_error": "In our tests on 28 metals, its plasma frequencies missed the measured ones by 13% in the median and were mostly too high, most of all in the magnets Fe and FeSn, at 1.7 and 2.6 times the measured."}, "notes": ["BoltzTraP2 interpolated the bands from 288 irreducible k-points. The sums over the Fermi surface are at 300 K, without spin–orbit coupling. The plasma frequency is Drude's, unscreened. All electrons are taken to have one mean free path λ, which isn't calculated. Correlations that make electrons heavier are left out."], "values": {"plasma_frequency_eV": 4.19, "rms_fermi_velocity_1e5_m_per_s": 5.94, "resistivity_times_mean_free_path_1e-16_ohm_m2": 17.4, "lowest_plasma_frequency_eV": 1.51, "highest_plasma_frequency_eV": 5.02, "resistivity_times_mean_free_path_along_best_axis_1e-16_ohm_m2": 12.0, "resistivity_times_mean_free_path_along_worst_axis_1e-16_ohm_m2": 152}, "structure": {"cell": {"a": 4.184, "c": 10.26}, "sites": [["Sr", "2g", 0, 0.5, 0.2554], ["Ir", "1a", 0, 0, 0], ["Pt", "1b", 0.5, 0.5, 0], ["Pt", "2g", 0, 0.5, 0.6244], ["Si", "1c", 0.5, 0.5, 0.5], ["Si", "1d", 0, 0, 0.5], ["Si", "2g", 0, 0.5, 0.8709]], "relaxed_in": "r²SCAN", "starting_structure": "a calculated one from the Alexandria database"}, "ground_state": {"method": "r²SCAN", "program": "dft", "energy_above_hull_meV_per_atom": 30, "magnetic_order": "none"}, "notes_on_the_results": {"notes": ["The plasma frequency is 5.02 eV in the ab plane and 1.51 along c, with a root mean square of 4.19. On their own k-mesh, these sums have 0.34 states per eV and atom at the Fermi level.", "The resistivity times λ is 12.0 × 10⁻¹⁶ Ω m² in the ab plane and 152 along c, with a harmonic mean of 17.4."]}, "run_times": {"this_property": ["r²SCAN single point with band energies (10 atoms, 256 k-points, bands at 50 k-points): 22 s on 4 vCPUs (AMD EPYC).", "r²SCAN single point with band energies, 4 runs (10 atoms, 256 k-points): from 11 s (bands at 126 k-points) to 19 s (bands at 320 k-points) on 16 vCPUs (AMD EPYC), summing to 64 s.", "BoltzTraP2, band interpolation and Boltzmann transport, 3 runs (10 atoms, 8 bands): from 4 s (50 irreducible k-points) to 6 s (288 irreducible k-points) on 4 vCPUs (AMD EPYC), summing to 14 s.", "Together these used 19 vCPU-minutes."]}}